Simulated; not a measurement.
{"material": "amorphous SiO₂/largely crystalline HfO₂ with an oxide layer of 75% Rb and 25% Ti", "family": "dipole layers between amorphous silica and largely crystalline hafnia", "design": {"dopant": "Ti", "codopant": "Rb", "share": 75}, "added_cations_1e14_per_cm2": {"Rb": 5.44, "Ti": 1.81}, "method": "Learned potentials made this structure. NEP89 quenched the two films, and PET-MAD relaxed them, and then, with every mass set to 25 u, melted the middle of the stack at 5000 K, held it at 3200 K for 4.5 ps, cooled it to 1400 K in 9 ps and then to 100 K, and relaxed it. r²SCAN at 500 eV (PAW, Γ point, dipole correction) then relaxed it for up to 12 steps, towards 0.12 eV/Å. Atoms tagged 0 stayed where the potentials put them, and those tagged 2 moved as one body. The undoped stacks' and crystalline oxides' values were calculated beforehand in the DFT code, with the same PAW files. A threshold shift is the vacuum step of a blank, which is the same stack with a layer of HfO₂, less this stack's.", "check_against_measurements": "This method missed its check: for six elements, differences between mean shifts were 0.32 V off, where 0.25 was allowed and predicting no change gives 0.44. That supports a large change's direction, and not its size. The other quantities are unchecked. No measured shift was compared for Rb. Measured with Ti alone, in other stacks: about +0.25 V for 1 nm of its oxide (Maeng et al., Applied Physics Letters 96, 082905, 2010).", "limits": "There is no silicon channel, gate metal or fixed charge, and the layer was put at the interface by hand. The potentials have no explicit long-range electrostatics. PET-MAD's energies favour large dipoles more than r²SCAN's do, so it probably exaggerates differences between layers. The slab's free faces can set its gap. The melt's height is fixed by an assumed volume for each oxide, which the added thickness mostly repeats.", "note": "This is one small glass. Its step scatters from glass to glass by 0.6 to 1.2 V, depending on the layer, so only the mean of many is a prediction. A state's shares are as the DFT code divides it among the atoms, and another division would give other shares.", "zero_of_the_shifts": "The blank only adds HfO₂ to HfO₂, which should shift nothing, yet its vacuum step lies 0.26 ± 0.05 V from that of the stack with no layer, for an unknown cause. So the zero of these shifts is unsure by about that much, and those from the blank were mostly more negative than the measured ones.", "threshold_shift_of_all_cells_V": {"mean": -1.564, "standard_error": 0.106, "cells": 126, "mean_from_the_stack_with_no_layer": -1.302}, "r2SCAN": {"vacuum_step_hafnia_less_silica_eV": 1.294, "slab_gap_eV": 2.772, "highest_filled_state_shares": {"Si": 0.0, "O": 0.95, "Hf": 0.05, "Rb": 0.0, "Ti": 0.0}, "lowest_empty_state_shares": {"Si": 0.01, "O": 0.19, "Hf": 0.02, "Rb": 0.0, "Ti": 0.79}, "threshold_shift_V": -3.127, "largest_force_left_eV_per_angstrom": 0.064, "dopants": {"Rb": {"effective_coordination_number": 6.47, "oxygen_bond_angstrom": 2.942, "share_of_its_oxygens_on_Si": 0.61, "share_of_its_oxygens_on_Hf": 0.48}, "Ti": {"effective_coordination_number": 4.88, "oxygen_bond_angstrom": 1.921, "share_of_its_oxygens_on_Si": 0.2, "share_of_its_oxygens_on_Hf": 0.8}}, "Si_O_Si_bridges": 44, "oxygens_on_one_Si": 8, "O_O_bonds": 0}, "structure_from_the_learned_potentials": {"cell_angstrom": [10.5, 10.5, 29.0], "elements": "Si O O O O Si O Si O O O O O O O O Si O O O O Si Si O Si Si Si Si O O O O O O O O O Si O O O Si Si O O O Si O Si Si Si Si O O Si O O O O O O O Si Si O O Si Si O Si O O Hf O O O Hf O O Hf O Hf Hf Hf O O O Hf Hf Hf O O O O O O O O O O O Hf O Hf Hf O O O Hf Hf O Hf O Hf O O O O O Hf Hf O O O O O Hf O O O O Hf Hf O Hf O O O O O O O Hf Hf Rb Rb Ti O O Ti O Rb O Rb Rb O O Rb O", "tags": "111110011001101000000000011101110111111111001001100110110110101100000001212111111121211212121212122122221121111111212222212221112212211122221222111111111111111", "positions_angstrom": [[2.144, 9.791, 14.052], [4.706, 2.173, 11.481], [8.82, 10.054, 13.067], [2.348, 8.053, 10.891], [1.422, 10.371, 9.996], [8.188, 0.898, 6.771], [1.486, 5.811, 5.122], [2.526, 9.655, 10.94], [0.442, 6.478, 11.808], [5.612, 6.841, 7.119], [10.018, 4.666, 8.382], [8.592, 3.401, 10.018], [9.178, 5.078, 13.311], [2.063, 1.444, 7.742], [8.525, 9.387, 10.506], [3.98, 1.221, 5.794], [5.26, 0.381, 6.364], [0.76, 6.857, 7.438], [5.217, 0.581, 7.965], [10.128, 4.132, 5.875], [8.543, 2.496, 7.098], [6.962, 6.324, 7.917], [1.515, 7.2, 6.032], [6.756, 0.891, 5.959], [4.861, 9.972, 9.073], [1.929, 6.462, 11.101], [9.859, 2.531, 10.548], [8.456, 0.119, 11.608], [9.312, 0.175, 5.797], [6.705, 3.851, 11.559], [8.431, 5.922, 11.022], [2.988, 5.618, 11.874], [3.102, 7.544, 6.245], [3.448, 9.018, 14.696], [3.935, 10.235, 10.352], [2.56, 10.183, 12.476], [6.219, 9.373, 9.679], [9.868, 3.631, 13.424], [0.775, 8.888, 13.706], [0.177, 2.002, 9.224], [6.686, 5.352, 9.263], [7.426, 2.212, 14.786], [1.259, 4.335, 5.836], [4.125, 8.691, 8.38], [1.667, 5.748, 9.638], [7.865, 5.227, 7.052], [2.407, 1.551, 6.112], [8.987, 7.588, 13.085], [9.418, 6.278, 12.267], [0.943, 5.465, 8.259], [9.067, 4.085, 7.131], [7.713, 9.177, 9.105], [6.184, 2.36, 13.71], [0.387, 9.993, 7.661], [9.645, 8.879, 13.821], [8.751, 2.574, 13.884], [1.448, 0.438, 5.416], [9.62, 1.117, 11.239], [7.087, 0.997, 11.654], [7.754, 7.709, 8.35], [10.485, 3.329, 11.876], [8.077, 10.421, 8.116], [7.601, 4.639, 10.469], [6.137, 2.343, 12.052], [0.643, 8.482, 5.479], [5.111, 9.277, 6.04], [0.287, 9.986, 6.038], [4.492, 8.036, 6.923], [2.027, 2.975, 5.378], [0.948, 0.635, 8.663], [1.867, 4.512, 7.339], [1.79, 0.648, 14.841], [8.36, 9.605, 22.339], [1.97, 5.178, 16.59], [4.48, 9.598, 23.825], [5.487, 2.24, 18.692], [9.647, 0.665, 19.596], [7.802, 0.664, 18.28], [8.379, 2.52, 20.084], [2.338, 6.108, 18.397], [3.79, 0.356, 17.032], [4.592, 7.861, 19.767], [0.526, 0.843, 23.436], [1.477, 0.476, 16.9], [7.245, 0.856, 22.056], [8.914, 6.118, 20.162], [1.414, 8.942, 16.499], [5.777, 0.851, 23.45], [4.435, 9.061, 16.662], [3.118, 6.089, 22.345], [3.416, 9.531, 20.291], [1.671, 9.591, 23.864], [5.648, 6.211, 19.772], [4.48, 6.092, 23.827], [3.079, 6.45, 20.216], [1.672, 6.088, 23.864], [0.293, 2.434, 19.85], [6.925, 6.104, 23.878], [1.675, 2.59, 23.863], [0.95, 4.76, 19.132], [4.53, 4.348, 21.862], [0.528, 7.842, 23.441], [4.526, 0.846, 21.864], [0.527, 4.341, 23.44], [1.976, 2.976, 19.001], [9.394, 3.86, 17.607], [4.483, 2.6, 23.819], [2.254, 0.958, 18.749], [7.357, 2.61, 18.063], [9.739, 8.067, 19.784], [3.638, 4.428, 18.463], [4.162, 0.622, 19.291], [3.51, 2.586, 20.268], [9.513, 4.242, 19.659], [9.773, 0.855, 21.852], [0.404, 9.654, 19.789], [9.777, 7.85, 21.857], [4.53, 7.841, 21.867], [9.73, 9.605, 23.81], [5.777, 4.351, 23.452], [8.363, 6.104, 22.345], [6.325, 8.892, 16.14], [7.248, 7.853, 22.059], [6.926, 2.602, 23.872], [6.923, 9.602, 23.869], [8.893, 8.287, 17.828], [5.154, 4.274, 19.765], [5.297, 9.454, 18.625], [1.999, 0.841, 22.048], [9.731, 6.099, 23.818], [7.019, 4.32, 18.953], [8.361, 2.605, 22.341], [3.116, 9.592, 22.346], [10.096, 0.418, 17.472], [8.003, 9.882, 16.764], [8.427, 9.559, 20.27], [9.775, 4.353, 21.856], [2.003, 7.84, 22.055], [7.248, 4.358, 22.061], [2.0, 4.34, 22.05], [1.414, 2.675, 17.006], [9.733, 2.601, 23.812], [5.779, 7.848, 23.454], [3.116, 2.593, 22.342], [5.614, 9.275, 12.929], [2.237, 6.457, 14.319], [10.447, 7.833, 16.793], [7.59, 0.727, 15.346], [3.781, 7.481, 17.771], [0.418, 4.286, 16.42], [7.074, 3.138, 16.071], [2.572, 2.666, 12.871], [9.306, 8.898, 15.392], [7.336, 6.103, 16.884], [4.028, 4.008, 9.624], [10.219, 6.209, 16.063], [0.488, 3.756, 14.58], [4.174, 3.004, 16.033], [0.664, 7.276, 18.449]]}, "structure_after_r2SCAN": {"cell_angstrom": [10.5, 10.5, 29.0], "elements": "Si O O O O Si O Si O O O O O O O O Si O O O O Si Si O Si Si Si Si O O O O O O O O O Si O O O Si Si O O O Si O Si Si Si Si O O Si O O O O O O O Si Si O O Si Si O Si O O Hf O O O Hf O O Hf O Hf Hf Hf O O O Hf Hf Hf O O O O O O O O O O O Hf O Hf Hf O O O Hf Hf O Hf O Hf O O O O O Hf Hf O O O O O Hf O O O O Hf Hf O Hf O O O O O O O Hf Hf Rb Rb Ti O O Ti O Rb O Rb Rb O O Rb O", "tags": "111110011001101000000000011101110111111111001001100110110110101100000001212111111121211212121212122122221121111111212222212221112212211122221222111111111111111", "positions_angstrom": [[1.983, 9.693, 13.975], [4.597, 2.159, 11.148], [8.691, 10.062, 13.0], [2.289, 8.026, 10.84], [1.426, 10.373, 9.978], [8.188, 0.898, 6.771], [1.486, 5.811, 5.122], [2.511, 9.621, 10.925], [0.39, 6.41, 11.743], [5.612, 6.841, 7.119], [10.018, 4.666, 8.382], [8.474, 3.321, 9.858], [9.084, 5.093, 13.269], [2.063, 1.444, 7.742], [8.525, 9.342, 10.47], [3.98, 1.221, 5.794], [5.26, 0.381, 6.364], [0.76, 6.857, 7.438], [5.217, 0.581, 7.965], [10.128, 4.132, 5.875], [8.543, 2.496, 7.098], [6.962, 6.324, 7.917], [1.515, 7.2, 6.032], [6.756, 0.891, 5.959], [4.861, 9.972, 9.073], [1.896, 6.444, 11.096], [9.746, 2.501, 10.476], [8.361, 0.1, 11.531], [9.312, 0.175, 5.797], [6.616, 3.782, 11.466], [8.418, 5.805, 10.904], [2.953, 5.599, 11.87], [3.102, 7.544, 6.245], [3.235, 8.874, 14.623], [3.926, 10.178, 10.349], [2.49, 10.152, 12.446], [6.216, 9.355, 9.641], [9.626, 3.576, 13.381], [0.612, 8.836, 13.537], [0.148, 1.996, 9.188], [6.623, 5.336, 9.214], [7.09, 2.112, 14.626], [1.259, 4.335, 5.836], [4.125, 8.691, 8.38], [1.678, 5.739, 9.62], [7.865, 5.227, 7.052], [2.407, 1.551, 6.112], [8.855, 7.589, 12.83], [9.354, 6.223, 12.166], [0.943, 5.465, 8.259], [9.067, 4.085, 7.131], [7.708, 9.168, 9.093], [5.874, 2.168, 13.496], [0.387, 9.993, 7.661], [9.492, 8.82, 13.676], [8.378, 2.618, 13.726], [1.448, 0.438, 5.416], [9.536, 1.074, 11.139], [6.988, 0.964, 11.469], [7.754, 7.709, 8.35], [10.268, 3.318, 11.816], [8.077, 10.421, 8.116], [7.527, 4.562, 10.391], [5.977, 2.264, 11.852], [0.643, 8.482, 5.479], [5.111, 9.277, 6.04], [0.287, 9.986, 6.038], [4.492, 8.036, 6.923], [2.027, 2.975, 5.378], [0.948, 0.635, 8.663], [1.867, 4.512, 7.339], [1.594, 0.531, 14.767], [7.927, 9.362, 22.17], [1.72, 4.932, 16.382], [4.046, 9.355, 23.656], [5.101, 2.021, 18.556], [9.243, 0.457, 19.479], [7.454, 0.475, 18.107], [7.952, 2.286, 19.932], [1.997, 5.884, 18.19], [3.436, 0.136, 16.969], [4.183, 7.606, 19.63], [0.092, 0.6, 23.267], [1.149, 0.252, 16.796], [6.812, 0.613, 21.887], [8.542, 5.893, 19.958], [1.094, 8.733, 16.33], [5.343, 0.608, 23.281], [4.181, 8.878, 16.615], [2.684, 5.846, 22.176], [2.992, 9.28, 20.115], [1.237, 9.348, 23.695], [5.224, 5.951, 19.637], [4.046, 5.85, 23.658], [2.633, 6.203, 20.039], [1.238, 5.845, 23.695], [-0.112, 2.269, 19.738], [6.491, 5.862, 23.709], [1.241, 2.347, 23.694], [0.457, 4.504, 18.615], [4.096, 4.106, 21.693], [0.094, 7.599, 23.272], [4.092, 0.603, 21.695], [0.093, 4.098, 23.27], [1.575, 2.739, 18.876], [8.914, 3.53, 17.431], [4.049, 2.358, 23.65], [1.85, 0.741, 18.65], [6.956, 2.408, 17.886], [9.352, 7.851, 19.628], [3.223, 4.183, 18.364], [3.765, 0.402, 19.22], [3.126, 2.341, 20.121], [9.066, 4.005, 19.466], [9.339, 0.612, 21.683], [-0.001, 9.458, 19.628], [9.343, 7.607, 21.688], [4.096, 7.598, 21.698], [9.296, 9.362, 23.641], [5.343, 4.108, 23.283], [7.929, 5.862, 22.176], [6.054, 8.797, 16.012], [6.814, 7.61, 21.89], [6.492, 2.359, 23.703], [6.489, 9.359, 23.7], [8.552, 8.093, 17.65], [4.766, 4.01, 19.638], [4.945, 9.21, 18.544], [1.565, 0.598, 21.879], [9.297, 5.856, 23.649], [6.649, 4.101, 18.812], [7.927, 2.362, 22.172], [2.682, 9.349, 22.178], [9.734, 0.161, 17.275], [7.792, 9.756, 16.594], [8.024, 9.33, 20.089], [9.341, 4.11, 21.687], [1.57, 7.597, 21.886], [6.814, 4.115, 21.892], [1.566, 4.098, 21.881], [1.038, 2.422, 16.898], [9.3, 2.358, 23.643], [5.345, 7.605, 23.285], [2.682, 2.35, 22.172], [5.626, 9.387, 13.21], [1.99, 6.365, 14.303], [10.133, 7.626, 16.683], [7.346, 0.624, 15.152], [3.444, 7.237, 17.586], [0.107, 4.082, 16.431], [6.605, 2.989, 15.891], [2.435, 2.597, 12.72], [9.061, 8.718, 15.211], [6.969, 5.931, 16.802], [4.016, 4.124, 9.535], [9.898, 5.969, 16.027], [0.219, 3.535, 14.535], [3.739, 2.806, 15.925], [0.346, 7.102, 18.329]]}, "run_times": ["melt and quench of 2 cells with the learned potential PET-MAD, 64 runs (159 atoms): 2,963 to 5,869 s each on 4 vCPUs (AMD EPYC, Intel Xeon).", "r²SCAN relaxation, 126 runs (159 atoms): 98 to 1,283 s each on 16 vCPUs (AMD EPYC, Intel Xeon).", "HSE06 single point, 4 runs (159 atoms): 597 to 708 s each on 16 vCPUs (AMD EPYC)."]}